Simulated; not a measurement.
{"fragment": "SiCl", "formula": "SiCl", "covered_by": "Cl*, 6 in the cell, or 4.4 a nm²", "face": "Mo₃Si(110)", "about": "Part of a network of reactions for the thermal atomic layer deposition of Mo3Si on itself. The slab was cut from the crystal at rev-vdW-DF2's lattice (a = 4.891 Å), and is 6.7 Å thick, with its lowest 44% of atoms held and Si outermost. In rev-vdW-DF2 it had the lowest surface energy of 15 endings of 5 low-index faces that aren't polar, each in its smallest cell, at chemical potentials midway between those of the film's equilibria with its two neighbouring solids. In rev-vdW-DF2's tests of this slab with Cl, CO and an adatom, a finer k-mesh than the energies' moved an energy of adsorption by up to 0.008 eV (0.5%), a wider cell (where the site was the same) by 0.005 eV (0.3%), and more held layers by 0.05 eV (3.1%), where the percentages are of those energies' mean size.", "method": "Plane-wave PAW DFT in our DFT code. rev-vdW-DF2 made the structures and vibrations, from starts that learned potentials proposed, and r²SCAN+rVV10, optB88-vdW and RPBE are single points on those structures. optB88-vdW is close kin to rev-vdW-DF2, so their agreement shows little. RPBE has no dispersion, so it binds large fragments too weakly, to the slab and to each other. A star marks what is adsorbed. Energies are electronic, with no zero-point energy unless they say so. PET-MAD ran with D3 dispersion. The slab is Mo48Si24, with its lowest 32 atoms held, in a cell of 1.35 nm² by 22.5 Å, with a dipole correction. Its k-mesh is 2×2 shifted for structures and 3×3 shifted for energies, which are extrapolated from a Gaussian smearing of 0.2 eV. Each energy had a search for lower electronic states. rev-vdW-DF2's also tested for a magnet, and the other methods have spin only where it found one. In a bond or a structure the slab's atoms are marked (s) and the layer's (l), and z is from the slab's highest atom under the layer alone. Atoms count as bonded within 1.22 times the sum of their covalent radii plus 0.1 Å, and hollows of different stacking aren't told apart. Wavenumbers are with the slab held still, so by the reduced mass the stretch of a bond to one of its atoms is too low, by up to about half where that atom is much the lighter. The layer is held still too, so the stretch of a heavy atom's bond to one of its light atoms can be several times too low. The layer's copies are spectators, and whatever the equation names is added to them. Every structure has that same count, which stay whole on the slab but are arranged anew, and its energy is taken against the layer alone, as its own search arranged it, which needn't be the lowest way. What is added can squeeze the spectators into the rest of a small cell, which can cost more than on a wide face at this coverage. Only a metal atom that is added, bare or in a complex, may bond to spectators, and not if one of its ligands is their like. Any other bond to one counts as another species, and so as another step. Whether such a layer would form, or last at a process's temperature, isn't tested here.", "the_layer_alone_in_rev-vdW-DF2": {"copies_by_their_bonds": {"Cl to 1 Mo and 1 Si": 6}}, "known_errors": ["Against 9 binding energies of H, O and small molecules on Ru, Rh and Ir, derived from measurements, the mean absolute error was 0.33 eV (29% of the mean size) in rev-vdW-DF2, 0.49 (43%) in r²SCAN+rVV10, 0.33 (29%) in optB88-vdW and 0.29 (25%) in RPBE. In rev-vdW-DF2, all of them were too strong. RPBE's error is mostly that of NH₃ and two alkanes, which it binds too weakly or not at all. In rev-vdW-DF2, 7 differences between them of over 0.2 eV (0.61 on average) were 25% off, and 100% had the right sign. So rev-vdW-DF2 missed our pass mark (0.2 eV and 25%, with differences under 50% off and 85% right in sign). Trends between faces are barely tested. No measured case had a halogen, a precursor or a large ligand, or was on Mo or a compound.", "That check is of clean faces. Among spectators only two values were checked, water's binding among O on Ru and CO's barrier to burning among O on Rh (with 0.44 of a layer, against the measured 0.5), and the mean absolute error was 0.18 eV (20% of the mean size) in rev-vdW-DF2, 0.33 (37%) in r²SCAN+rVV10, 0.18 (21%) in optB88-vdW and 0.27 (30%) in RPBE. These are too few for a pass.", "A lower arrangement may exist. A fragment that is no step's reactant has seldom had such a start.", "Of 161 random states and tops on covered faces, a search twice as long from another seed found one lower by over 0.1 eV for 29 (18%), by 1.12 eV at most, and only a higher one for 25. It found one for 1 of the 2 that had none.", "In 14 random cases with no spin in the narrower cells, VASP's r²SCAN+rVV10 gave the saddles' heights over their two ends within 0.008 eV of this program's on average (1.0% of their mean size), and 0.04 eV at worst."], "search": "The learned potential PET-MAD relaxed 64 starts, and then 32 changes to the lowest. One more had DFT's state on the clean face, held while the spectators settled. Some were set aside, as it bonded to a spectator (13 starts); a spectator rose out of contact with the slab (3 starts); it broke up (2 starts). Another learned potential relaxed the lowest again. DFT relaxed 5 of the proposed structures.", "reaction": "SiH4(g) + HCl(g) → SiCl* + 2.5 H2(g)", "its_energy_eV": {"covered": {"rev-vdW-DF2": -1.69, "r²SCAN+rVV10": -1.75, "optB88-vdW": -1.61, "RPBE": -1.17, "range": "0.58 eV, 37% of their mean size (0.14 eV without RPBE)", "signs": "agree"}, "clean": {"rev-vdW-DF2": -1.5, "r²SCAN+rVV10": -1.52, "optB88-vdW": -1.42, "RPBE": -1.09}}, "rise_from_the_clean_face_eV": {"rev-vdW-DF2": -0.18, "r²SCAN+rVV10": -0.22, "optB88-vdW": -0.19, "RPBE": -0.08, "range": "0.14 eV, 84% of their mean size (0.04 eV without RPBE)", "signs": "agree"}, "in_rev-vdW-DF2": {"bonded": "Si to 2 Mo and 2 Si", "bonded_on_the_clean_face": "Si to 2 Mo and 2 Si", "bonds_to_the_slab_Å": {"Si1–Si(s)": [2.48, 2.48], "Si1–Mo(s)": [2.5, 2.5]}, "own_bonds_Å": {"Si1–Cl2": 2.06}, "bader_charge_e": -0.19, "bader_charges_e": {"Si1": 0.53, "Cl2": -0.72}, "work_function_eV": {"the_layer_alone": 5.11, "with_it": 5.15}, "wavenumbers_cm-1": "53 60 202 202 218 569", "to_the_nearest_spectators_Å": ["Si1–Cl(l) 5.00", "Si1–Cl(l) 5.01", "Si1–Cl(l) 5.26"], "structure_Å": "Si1 0.00 0.00 1.33; Cl2 0.00 0.00 3.40; Mo(s) 0.41 -1.56 -0.58; Mo(s) -0.42 1.56 -0.58; Si(s) -1.97 -0.67 -0.02; Si(s) 1.97 0.67 -0.02; Cl(l) 4.80 -1.36 1.69; Cl(l) -4.80 1.37 1.69; Cl(l) 3.17 4.18 1.71"}, "run_times": ["a search for a fragment's layers with the learned potential PET-MAD (92 atoms): 3,029 s on 16 vCPUs (AMD EPYC).", "anneals by molecular dynamics, and relaxations with a learned potential, and not DFT (78 atoms): 100 s on one shared H100.", "relaxations with a learned potential, and not DFT, 2 runs (78 to 80 atoms): 1 s each on one shared H100.", "rev-vdW-DF2 relaxation of a slab in our DFT code, 9 runs (78 to 80 atoms): 60 to 99 s each on 16 vCPUs (AMD EPYC).", "rev-vdW-DF2 single point on a slab in our DFT code, with a search for lower electronic states, 3 runs (78 to 80 atoms): 28 to 537 s each on 16 vCPUs (AMD EPYC, Intel Xeon).", "a search for a fragment's poses with the learned potential PET-MAD (74 atoms): 114 s on 16 vCPUs (AMD EPYC).", "a search for a fragment's poses among spectators with the learned potential PET-MAD (80 atoms): 205 s on 16 vCPUs (AMD EPYC).", "a search for spectators' places around a held fragment with the learned potential PET-MAD (80 atoms): 142 s on 16 vCPUs (Intel Xeon).", "r²SCAN+rVV10 single point on a slab in our DFT code, with a search for lower electronic states, 2 runs (78 to 80 atoms): 117 to 134 s each on 16 vCPUs (AMD EPYC).", "optB88-vdW single point on a slab in our DFT code, with a search for lower electronic states, 2 runs (78 to 80 atoms): 53 to 61 s each on 16 vCPUs (AMD EPYC).", "RPBE single point on a slab in our DFT code, with a search for lower electronic states, 2 runs (78 to 80 atoms): 48 to 84 s each on 16 vCPUs (AMD EPYC, Intel Xeon).", "rev-vdW-DF2 force constants of an adsorbate by finite differences in our DFT code (80 atoms): 150 s on 16 vCPUs (AMD EPYC)."]}